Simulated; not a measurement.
{"formula": "Zn2SnSiAs4", "space_group": "I-42m", "property": "large polarons", "method": {"name": "r²SCAN, by Fröhlich's model and Feynman's solution of it, from the band masses, the Born charges and the vibrations at Γ", "program": "dft", "known_error": "In our tests on six simple semiconductors and halides, the electrons' coupling lay within 20% of the value that follows from measurements in five (listed by Devreese, arXiv:cond-mat/0004497) and was half of it in CuCl (whose measured phonon we took from memory), and holes, edges of d or f bands and compounds of Pb, Bi or Po weren't tested."}, "notes": ["Spin–orbit coupling is left out. Where an edge is made of the levels of Sn or As, other than s levels, it can change that carrier's mass severalfold, and the other values change with the mass.", "Masses are in electron masses, at the polar phonons' energy from each band edge, and α is the Fröhlich coupling. The model leaves out short-range forces, which can trap a carrier whatever its α.", "Here k is in the reciprocal vectors of the cell that is given."], "caution": "Some of these results are doubtful; see the notes after them.", "structure": {"cell": {"a": 5.702, "c": 11.432}, "sites": [["Zn", "4d", 0, 0.5, 0.25], ["Sn", "2a", 0, 0, 0], ["Si", "2b", 0, 0, 0.5], ["As", "8i", 0.2297, 0.2297, 0.3697]], "relaxed_in": "r²SCAN", "starting_structure": "a calculated one from the Alexandria database"}, "values": {"electron_frohlich_coupling": null, "electron_polaron_binding_meV": null, "electron_polaron_mass_m_e": null, "hole_frohlich_coupling": 0.117, "hole_polaron_binding_meV": 3.6, "hole_polaron_mass_m_e": 0.29, "mean_longitudinal_polar_phonon_meV": 31}, "ground_state": {"method": "r²SCAN", "program": "dft", "energy_above_hull_meV_per_atom": 15, "magnetic_order": "none"}, "notes_on_the_results": {"notes": ["ε∞ is 12.96 and ε₀ is 14.9, and 1/ε∞ − 1/ε₀, as a mean over directions, is 0.0103. The longitudinal polar modes that screen most lie between 24 and 45 meV.", "Electrons, at the zone-boundary point k = (0.5, 0.5, 0): the conductivity mass is 0.16, and α uses ⟨√m⟩² = 0.16. Summed over the polar modes, α is 0.09, and with a mean phonon of 31 meV the length √(ħ/2mω) is 27.7 Å. The polaron is bound by 2.7 meV, and its mass is 0.16. None of these numbers for the electrons counts as a value, since in r²SCAN another valley at Γ, or a flat stretch of the band, lies within 0.05 eV of their edge, and the model leaves that out.", "Holes, at Γ: the conductivity mass is 0.28, and α uses ⟨√m⟩² = 0.29, over 2 bands. Summed over the polar modes, α is 0.12, and with a mean phonon of 31 meV the length √(ħ/2mω) is 20.8 Å. The polaron is bound by 3.6 meV, and its mass is 0.29. With the band's anisotropy, the coupling is taken to add to the polaron's mass as α = 0.13 would in a round band. By direction and band, the masses run from about 0.041 to 2.7 or more, so one mass stands for them only roughly.", "With so narrow a calculated gap, ε∞ and a light band's mass can be far off, and the polarons' values with them.", "The remaining notes are on the crystal's structure and ground state.", "In r²SCAN, a gap as narrow as this crystal's is often half the real one, or less."]}, "run_times": {"this_property": ["r²SCAN DFPT Γ-point phonons, permittivity and Born charges with their ground state (8 atoms, 200 k-points, further k-points of its own for the field's response): 1.8 min on 16 vCPUs (AMD EPYC).", "r²SCAN single point with band energies, 3 runs (8 atoms, 147 k-points): from 11 s (bands at 3 k-points) to 18 s (bands at 49 k-points) on 4 vCPUs (AMD EPYC), summing to 46 s.", "Together these used 31 vCPU-minutes."]}}